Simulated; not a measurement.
{"formula": "BaU2O7", "space_group": "I4_1/amd", "property": "infrared spectrum", "method": {"name": "r²SCAN, from the harmonic vibrations at Γ and the Born charges", "program": "dft", "known_error": "In our tests of r²SCAN on 200 measured infrared and Raman lines of 41 crystals, half of the frequencies were within 1.6% and nine in ten within 7%, soft ones worst, but no intensity was compared with a measurement."}, "notes": ["By symmetry, the optical modes are 2A1g + 4B1g + 2B2g + 7Eg, seen in Raman spectra alone; 6A2u + 9Eu, seen in infrared spectra alone; and 2A1u + 2A2g + 2B1u + 5B2u, seen in neither.", "Only a few kinds of bond are examined in naming a mode's motion, so it may also stretch others.", "The lines are at their harmonic, transverse frequencies. Stability away from Γ wasn't calculated. Intensities are areas, averaged over directions and for a mole of the formula as it's written. A relative one has the largest as 100, and is null where symmetry forbids the line. Brackets give the direction of the field that is absorbed. Only the main shares of the kinetic energy are given.", "In our test on UO₂F₂, two programs' U–O stretches differed by 5 to 7%.", "The values leave out spin–orbit coupling.", "The remaining notes are on the crystal's structure and ground state.", "Where empty 5f levels set the gap, that in r²SCAN can be far narrower than a hybrid functional's, and we haven't tested it against measurement.", "With spin–orbit coupling a gap in r²SCAN is usually too narrow, so it needn't be nearer the real one than the gap without."], "structure": {"origin_choice": 2, "cell": {"a": 7.16, "c": 11.995}, "sites": [["Ba", "4a", 0, 0.75, 0.125], ["U", "8d", 0, 0, 0.5], ["O", "4b", 0, 0.25, 0.375], ["O", "8e", 0, 0.25, 0.1539], ["O", "16f", 0.2383, 0, 0]], "relaxed_in": "r²SCAN", "starting_structure": "a calculated one from the Materials Project"}, "values": {"infrared_active_lines": 15, "strongest_line_cm-1": 397, "its_intensity_km_per_mol": 3454, "total_intensity_km_per_mol": 8651, "highest_polar_longitudinal_frequency_cm-1": 812, "lines": [{"frequency_cm-1": 50, "symmetry": "Eu (⊥ c)", "relative_intensity": 1, "raman_active": false, "kinetic_energy": "U 76%"}, {"frequency_cm-1": 54, "symmetry": "A2u (∥ c)", "relative_intensity": 1, "raman_active": false, "kinetic_energy": "Ba 80%, U 18%"}, {"frequency_cm-1": 59, "symmetry": "Eg", "relative_intensity": null, "raman_active": true, "kinetic_energy": "Ba 84%, O 16%"}, {"frequency_cm-1": 69, "symmetry": "B1g", "relative_intensity": null, "raman_active": true, "kinetic_energy": "Ba 100%"}, {"frequency_cm-1": 73, "symmetry": "Eu (⊥ c)", "relative_intensity": 4, "raman_active": false, "kinetic_energy": "Ba 64%, U 31%"}, {"frequency_cm-1": 91, "symmetry": "B1u", "relative_intensity": null, "raman_active": false, "kinetic_energy": "U 88%"}, {"frequency_cm-1": 102, "symmetry": "Eu (⊥ c)", "relative_intensity": 1, "raman_active": false, "kinetic_energy": "U 81%, O 16%"}, {"frequency_cm-1": 112, "symmetry": "A1u", "relative_intensity": null, "raman_active": false, "kinetic_energy": "U 86%"}, {"frequency_cm-1": 113, "symmetry": "A2g", "relative_intensity": null, "raman_active": false, "kinetic_energy": "O 100%"}, {"frequency_cm-1": 118, "symmetry": "B2u", "relative_intensity": null, "raman_active": false, "kinetic_energy": "U 90%"}, {"frequency_cm-1": 124, "symmetry": "Eg", "relative_intensity": null, "raman_active": true, "kinetic_energy": "O 86%"}, {"frequency_cm-1": 166, "symmetry": "A2u (∥ c)", "relative_intensity": 2, "raman_active": false, "kinetic_energy": "O 61%, U 39%"}, {"frequency_cm-1": 183, "symmetry": "Eg", "relative_intensity": null, "raman_active": true, "kinetic_energy": "O 99%"}, {"frequency_cm-1": 189, "symmetry": "B2u", "relative_intensity": null, "raman_active": false, "kinetic_energy": "U 51%, O 49%"}, {"frequency_cm-1": 192, "symmetry": "A2u (∥ c)", "relative_intensity": 12, "raman_active": false, "kinetic_energy": "O 50%, U 49%"}, {"frequency_cm-1": 219, "symmetry": "B2g", "relative_intensity": null, "raman_active": true, "kinetic_energy": "O 100%"}, {"frequency_cm-1": 221, "symmetry": "Eu (⊥ c)", "relative_intensity": 10, "raman_active": false, "kinetic_energy": "O 89%"}, {"frequency_cm-1": 243, "symmetry": "A2g", "relative_intensity": null, "raman_active": false, "kinetic_energy": "O 100%"}, {"frequency_cm-1": 280, "symmetry": "Eu (⊥ c)", "relative_intensity": 22, "raman_active": false, "kinetic_energy": "O 90%"}, {"frequency_cm-1": 291, "symmetry": "Eu (⊥ c)", "relative_intensity": 4, "raman_active": false, "kinetic_energy": "O 93%"}, {"frequency_cm-1": 295, "symmetry": "A2u (∥ c)", "relative_intensity": 1, "raman_active": false, "kinetic_energy": "O 89%"}, {"frequency_cm-1": 302, "symmetry": "B2u", "relative_intensity": null, "raman_active": false, "kinetic_energy": "O 59%, U 41%"}, {"frequency_cm-1": 306, "symmetry": "B2g", "relative_intensity": null, "raman_active": true, "kinetic_energy": "O 100%"}, {"frequency_cm-1": 322, "symmetry": "Eg", "relative_intensity": null, "raman_active": true, "kinetic_energy": "O 100%"}, {"frequency_cm-1": 357, "symmetry": "Eg", "relative_intensity": null, "raman_active": true, "kinetic_energy": "O 100%"}, {"frequency_cm-1": 359, "symmetry": "B2u", "relative_intensity": null, "raman_active": false, "kinetic_energy": "O 93%"}, {"frequency_cm-1": 364, "symmetry": "Eu (⊥ c)", "relative_intensity": 0, "raman_active": false, "kinetic_energy": "O 97%"}, {"frequency_cm-1": 387, "symmetry": "B1g", "relative_intensity": null, "raman_active": true, "kinetic_energy": "O 100%"}, {"frequency_cm-1": 397, "symmetry": "Eu (⊥ c)", "relative_intensity": 100, "raman_active": false, "kinetic_energy": "O 96%", "motion": "stretches U–O"}, {"frequency_cm-1": 432, "symmetry": "A1g", "relative_intensity": null, "raman_active": true, "kinetic_energy": "O 100%", "motion": "stretches U–O"}, {"frequency_cm-1": 439, "symmetry": "A2u (∥ c)", "relative_intensity": 20, "raman_active": false, "kinetic_energy": "O 84%, U 16%"}, {"frequency_cm-1": 477, "symmetry": "B2u", "relative_intensity": null, "raman_active": false, "kinetic_energy": "O 90%", "motion": "stretches U–O"}, {"frequency_cm-1": 484, "symmetry": "Eg", "relative_intensity": null, "raman_active": true, "kinetic_energy": "O 100%", "motion": "stretches U–O"}, {"frequency_cm-1": 504, "symmetry": "A2u (∥ c)", "relative_intensity": 0, "raman_active": false, "kinetic_energy": "O 98%"}, {"frequency_cm-1": 550, "symmetry": "B1g", "relative_intensity": null, "raman_active": true, "kinetic_energy": "O 100%"}, {"frequency_cm-1": 700, "symmetry": "B1u", "relative_intensity": null, "raman_active": false, "kinetic_energy": "O 88%", "motion": "stretches U–O"}, {"frequency_cm-1": 729, "symmetry": "Eu (⊥ c)", "relative_intensity": 71, "raman_active": false, "kinetic_energy": "O 87%", "motion": "stretches U–O"}, {"frequency_cm-1": 733, "symmetry": "Eg", "relative_intensity": null, "raman_active": true, "kinetic_energy": "O 100%", "motion": "stretches U–O"}, {"frequency_cm-1": 734, "symmetry": "A1u", "relative_intensity": null, "raman_active": false, "kinetic_energy": "O 86%", "motion": "stretches U–O"}, {"frequency_cm-1": 740, "symmetry": "B1g", "relative_intensity": null, "raman_active": true, "kinetic_energy": "O 100%", "motion": "stretches U–O"}, {"frequency_cm-1": 742, "symmetry": "A1g", "relative_intensity": null, "raman_active": true, "kinetic_energy": "O 100%", "motion": "stretches U–O"}]}, "ground_state": {"method": "r²SCAN", "program": "dft", "energy_above_hull_meV_per_atom": 0, "magnetic_order": "none"}, "notes_on_the_results": {"notes": ["The Born charges, as means over directions and each element's atoms, are 3.09 for Ba, 5.69 for U and −2.07 for O. A line's dipole needn't follow from the mean Born charges, since their principal values run from 3.80 to 7.68 for U and from −5.00 to −0.71 for O."]}, "run_times": {"this_property": ["r²SCAN DFPT Γ-point phonons, permittivity and Born charges with their ground state (20 atoms, 75 k-points, 144-point k-mesh for the field's response in a reduced basis): 13 min on 16 vCPUs (AMD EPYC)."]}}